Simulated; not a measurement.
{"formula": "Mn5Si3O12", "space_group": "C2/c", "property": "the elastic constants, and the bulk, shear and Young's moduli, in a hybrid", "method": {"name": "small strains in a hybrid, starting from the crystal as relaxed in B3LYP", "program": "dft", "run_in": "B3LYP", "as_run": ["The DFT code strained the relaxed crystal in B3LYP. Its stresses aren't corrected for its coarse k-mesh, since we make no such correction for a magnetic insulator."], "by_quantity": ["elastic constant C₁₁, elastic constant C₁₂, elastic constant C₁₃, elastic constant C₃₃, elastic constant C₄₄, elastic constant C₆₆: B3LYP; in the listed cell's axes, as a mean over any domains of the calculated C2/c structure"], "in_general": "The crystal is strained slightly along each independent direction, in the hybrid that relaxed it and its own magnetic order. Each cell's atoms are relaxed on a coarse k-mesh, and r²SCAN's change of stress on a fine one corrects for that, except in a magnetic or correlated insulator, or where a strain nearly closes r²SCAN's gap. The moduli are Hill's means at 0 K. The DFT code relaxes the crystal and each strained cell's atoms, and gives the stresses. Our own scripts combine them and fit the constants."}, "notes": ["The DFT code strained the relaxed crystal in B3LYP. Its stresses aren't corrected for its coarse k-mesh, since we make no such correction for a magnetic insulator."], "structure": {"cell": {"a": 12.028, "b": 16.7, "c": 10.355, "beta": 125.24}, "sites": [["Mn", "4a", 0, 0, 0], ["Mn", "4b", 0, 0.5, 0], ["Mn", "4c", 0.25, 0.25, 0], ["Mn", "4d", 0.25, 0.25, 0.5], ["Mn", "4e", 0, 0.1227, 0.25], ["Mn", "4e", 0, 0.6292, 0.25], ["Mn", "8f", 0.064, 0.3087, 0.1274], ["Mn", "8f", 0.1956, 0.059, 0.865], ["Si", "8f", 0.0708, 0.1887, 0.6298], ["Si", "8f", 0.1877, 0.4331, 0.3873], ["Si", "8f", 0.2458, 0.1229, 0.2368], ["O", "8f", 0.0202, 0.0962, 0.6213], ["O", "8f", 0.0379, 0.2595, 0.9118], ["O", "8f", 0.0968, 0.403, 0.6211], ["O", "8f", 0.1028, 0.2045, 0.4976], ["O", "8f", 0.1084, 0.4957, 0.9179], ["O", "8f", 0.135, 0.3422, 0.3928], ["O", "8f", 0.1407, 0.0479, 0.192], ["O", "8f", 0.1527, 0.4307, 0.2092], ["O", "8f", 0.1548, 0.0456, 0.4677], ["O", "8f", 0.1716, 0.1931, 0.2714], ["O", "8f", 0.2055, 0.1918, 0.8149], ["O", "8f", 0.2326, 0.3527, 0.9017]], "relaxed_in": "B3LYP", "starting_structure": "a measured one from the Crystallography Open Database"}, "values": {"bulk_modulus_in_GPa": 137, "shear_modulus_in_GPa": 56, "Young's_modulus_in_GPa": 148}, "notes_on_the_results": {"notes": ["Elastic constants in GPa (atoms relaxed under strains of about 1%, x along a and y in the plane of a and b, averaged over magnetic domains): C₁₁ = 208, C₁₂ = 89.6, C₁₃ = 93.8, C₂₂ = 220, C₂₃ = 111, C₃₃ = 217, C₄₄ = 57.9, C₅₅ = 50.1, C₆₆ = 56.6, C₁₅ = 7.0, C₂₅ = 0.9, C₃₅ = 0.6, C₄₆ = −3.9.", "A polycrystal, by Hill's mean: bulk modulus 137 GPa, shear modulus 56.1 GPa, Young's modulus 148 GPa, Poisson's ratio 0.32."]}, "run_times": {"this_calculation": ["B3LYP relaxation in a fixed cell for the elastic constants, 13 runs (80 atoms, 8 k-points, spin-polarised): from 3.9 min (6 steps) to 12 min (8 steps) on 32 vCPUs, summing to 1.7 h."]}}